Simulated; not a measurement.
{"property": "capture of carriers at a defect's level", "host": "monoclinic HfO₂", "formula": "HfO2", "space_group": "P2_1/c", "defect": "C on a site of O next to Ti on a site of Hf", "symbol": "C_O–Ti_Hf", "level": "(+3/+2)", "lies_on": "site 2 of O's 2 kinds (3 Hf at a mean 2.08 Å in the crystal)", "series": ["Capture at the levels of C_O–Ti_Hf in monoclinic HfO₂", "Capture at the (+3/+2) level of C_O in monoclinic HfO₂, alone and with a neighbouring defect", "Capture at the (+3/+2) level of Ti_Hf in monoclinic HfO₂, alone and with a neighbouring defect"], "method": "Every value is calculated by DFT, and not measured, in our plane-wave PAW DFT code. Each is under its method's name: the screened hybrid HSE06; DD-r²SCAN, which is r²SCAN with a share of 1/ε∞ = 0.22 of unscreened exact exchange; the middle-range hybrid HISS; or plain r²SCAN, whose gap is too narrow. The cell has 144 sites, on r²SCAN's lattice, with one mean-value k-point and smooth cutoffs centred on 510 eV (HSE06 and HISS) and 540 eV (DD-r²SCAN and r²SCAN). Each charge's start came from a search of many sites, shapes and spins in r²SCAN and HSE06, on an earlier build. HSE06 relaxed those starts. To find two states that a downhill path joins, one charge's structure is then given the other charge and relaxed. Each method relaxed both states at those spins, and followed each along the line through the minima, with closed shells kept unpolarised. Lower electronic states were searched for at both minima's structures, and not at the other points. The points take a looser SCF tolerance than the default, which moved a test's energy by under 0.2 meV. Where the carrier leaves its orbital on the defect, the difference of the two curves is extended as a straight line. Levels have Kumagai and Oba's correction (Phys. Rev. B 89, 195205), and count from that method's own band edges. The ions beyond the cell are added, as a second vibration that a point charge displaces, to the relaxation energies, Huang–Rhys factors, light, barriers and cross-sections. Cross-sections follow Alkauskas, Yan and Van de Walle (Phys. Rev. B 90, 075202), on each method's anharmonic curves. All take HSE06's electron–phonon coupling with the bands within 26 meV of the edge, uncorrected for the cell's charge, and a point charge's Sommerfeld factor at HSE06's harmonic mean mass. That analysis is by our own code. There is no spin–orbit coupling, dispersion term, vibrational entropy or narrowing of the gap by vibrations.", "lab_check": {"result": "This kind missed most of the marks that were set before it was compared with measurements. Only its levels passed. The figures are HSE06's, mostly for Si, Ge and GaN, and no gate oxide or silicon nitride was checked.", "levels": "Passed in HSE06 and DD-r²SCAN, and missed in the other two. 55 of 57 were found, and missed by 0.13 eV on average (10% of the gap), and by up to 0.67. DD-r²SCAN's missed by 0.13, HISS's by 0.18 and r²SCAN's by 0.28. Differences within a host missed by 0.14 eV, which is 90% of their mean size, though those over 0.2 eV had the right sign in 93% of pairs. The only three in oxides (Ga₂O₃ and ZnO) were all about 0.4 eV too shallow (34 to 71% of their depth). HSE06's gaps of GaN and AlN are 8% too narrow, and the other hybrids' 5 to 16% too wide. Oxides' gaps may be further off.", "relaxation_energies": "Missed. 20 were too large by 0.17 eV on average (53% of the measured mean), as an offset and not a factor, and the other hybrids' were larger still. In GaN about 0.07 eV of that comes from how the measured ones are defined. Changes within a host were good to 28%, and those over 0.1 eV had the right sign in 96% of pairs. Ten phonon energies were 37% too low, largely as they leave out the ions beyond the cell.", "light": "Missed. All 16 energies were too low, by 0.45 eV on average (17%; DD-r²SCAN's missed by 12% and HISS's by 11%) and by up to 1.3 in ZnO, though changes over 0.2 eV within a host all had the right sign. Ten widths in GaN were within 11% on average, but their order was unreliable.", "cross_sections": "Missed badly. 30 of 44 got a value. The 16 that release under three times their relaxation energy were off by a median factor of 10, and by up to 10⁵. The other 14 were off by a median factor of about 6,000, and by up to 10¹⁰ or more, nearly all too low, as were all 7 at attractive centres.", "barriers": "Missed. The cross-sections' own had a value for only 11, which missed by 0.02 eV on average, or as much as their size. Of the 16 classical barriers on the curves, 8 were under 0.1 eV, and the rest were 0.12 to 2.3 eV. So a high barrier or a small cross-section here doesn't show that the real capture is slow."}, "known_error": "A random sample, of 69 levels of 25 defects, was repeated in HSE06 in a cell about twice as large, at one k-point. In gaps over 2 eV the levels moved by 0.3% of the gap on average, the relaxation energies by 1.5% of their mean and the barriers by 5% of theirs. In narrower gaps those were 1.3%, 7% and 27%, the last mostly in a few cases. Cross-sections typically moved under twofold, but at worst by over 10⁵ (in Ge). By the later, fuller set of those repeats, about one in nine distances between the minima, and one in seven Huang–Rhys factors, moved by 10% or more. Searching 26 crossings in all coordinates changed their barriers by about 20% of their mean, and lowered 5 by over 0.1 eV. In a small cell, VASP's HSE06 repeated 172 sums of the two relaxation energies to 0.3% of their mean in the wider gaps, and to 0.5% in the narrower. In one more it ended in another electronic state, and was 55% higher. A barrier that rests on an extended curve is rough. Searching 61 defects again, with three times the random moves, found a lower state at 7 of their 183 stable charges (4%).", "definitions": "Q is the mass-weighted distance along the straight line from the higher charge's minimum (x = 0) to the lower's (x = 1). A charge's relaxation energy is its energy at the other's structure above its own minimum. Its phonon energy is from the cell's curvature along Q about that minimum, and its Huang–Rhys factor counts the phonons in its relaxation. A barrier on the curves is the least classical energy at which the two states meet, with the carrier at its band's edge. Tunnelling or a crossing off the line can make a real activation energy far lower, and a repulsive centre's field adds to it. Marcus's is (released − λ)²/4λ, for the mean relaxation energy λ, where the two are within twofold. A capture is inverted if it releases more than the final charge's relaxation energy. Light's energies are vertical ones, between the level and that band's edge. They're given where they lie in the gap and both charges keep the carrier on the defect, and don't show that it glows. A width is at half height, for a Gaussian. It takes one vibration along the line for all those in the cell, and so is narrower than they would give wherever soft and stiff ones both take part. A cross-section is for direct capture by many phonons alone, into one final structure, and is the coefficient over √(3kT/m), with the density-of-states mass. It leaves out capture through excited or hydrogen-like states, other vibrations, Auger capture and light, so a real one can be far larger. The carrier is taken to be in its band, though many oxides trap holes by themselves. A host's atom between the sites, with an empty site beside it, has sometimes just swung aside by about 1 Å, with its bonds whole. A small v is a vacancy.", "notes_with_values_in_HSE06_unless_they_name_another_method": ["In this host HSE06 traps a hole with no defect, about 0.11 eV from its band's edge. So a defect binds one only by as much as its level is deeper than that.", "Some of these results are doubtful; see the notes after them."], "band_gap_eV": {"HSE06": 5.72, "DD-r²SCAN": 6.58, "HISS": 6.58, "r²SCAN": 4.59}, "level_above_valence_band_eV": {"HSE06": 2.17, "DD-r²SCAN": 2.63, "HISS": 2.7, "r²SCAN": 1.45}, "distance_between_the_minima_u½Å": {"HSE06": 2.36, "DD-r²SCAN": 2.38, "HISS": 2.5, "r²SCAN": 2.27}, "longest_move_of_an_atom_Å": {"HSE06": 0.16, "DD-r²SCAN": 0.16, "HISS": 0.17, "r²SCAN": 0.16}, "part_of_each_relaxation_energy_from_ions_beyond_the_cell_eV": 0.28, "states": [{"charge": 3, "net_spin_μB": 1, "structure_in_HSE06": "One C lies between the sites, with 2 O at 1.36 Å, 1 Ti at 2.11 Å and 2 Hf at 2.47 to 2.69 Å. One Ti lies 0.48 Å from a 7-fold site of Hf, with 6 O at 1.89 to 2.42 Å and 1 C at 2.11 Å. Those two atoms are 2.11 Å apart. Of the host's other atoms, these have drawn apart: Hf–O from 2.04 to 2.67 Å.", "relaxation_energy_eV": {"HSE06": 1.18, "DD-r²SCAN": 1.22, "HISS": 1.3, "r²SCAN": 1.09}, "phonon_energy_meV": {"HSE06": 36, "DD-r²SCAN": 37, "HISS": 34, "r²SCAN": 37}, "Huang_Rhys_factor": {"HSE06": 28.0, "DD-r²SCAN": 29.0, "HISS": 33.0, "r²SCAN": 26.0}}, {"charge": 2, "net_spin_μB": 0, "structure_in_HSE06": "One C lies between the sites, with 2 O at 1.45 to 1.47 Å, 1 Ti at 1.96 Å and 2 Hf at 2.42 to 2.74 Å. One Ti lies 0.39 Å from a 7-fold site of Hf, with 6 O at 1.95 to 2.30 Å and 1 C at 1.96 Å. A 3-fold site of O is empty, 1.03 Å from the C and 2.32 Å from the Ti. Those two atoms are 1.95 Å apart.", "relaxation_energy_eV": {"HSE06": 1.21, "DD-r²SCAN": 1.25, "HISS": 1.48, "r²SCAN": 1.11}, "phonon_energy_meV": {"HSE06": 38, "DD-r²SCAN": 38, "HISS": 42, "r²SCAN": 37}, "Huang_Rhys_factor": {"HSE06": 28.0, "DD-r²SCAN": 29.0, "HISS": 32.0, "r²SCAN": 26.0}}], "electron_capture": {"reaction": "C_O–Ti_Hf(+3) + e⁻ → C_O–Ti_Hf(+2)", "centre": "attractive", "energy_released_eV": {"HSE06": 3.55, "DD-r²SCAN": 3.95, "HISS": 3.88, "r²SCAN": 3.14}, "Marcus's_barrier_eV": {"HSE06": 1.15, "DD-r²SCAN": 1.49, "HISS": 1.12, "r²SCAN": 0.94}, "emitted_light_eV": {"HSE06": 2.33, "DD-r²SCAN": 2.7, "HISS": 2.4, "r²SCAN": 2.03}, "its_width_at_0_K_eV": {"HSE06": 0.57, "DD-r²SCAN": 0.58, "HISS": 0.64, "r²SCAN": 0.54}, "absorbed_light_that_frees_the_carrier_eV": {"HSE06": 4.73, "DD-r²SCAN": 5.17, "HISS": 5.18, "r²SCAN": 4.23}, "doubts_on_the_cross_section": "An attractive centre often captures much faster through its hydrogen-like states.", "direct_multiphonon_cross_section_at_300_K_cm²": {"HSE06": 8.4e-24, "DD-r²SCAN": "under 1e-24", "HISS": 6.3e-22, "r²SCAN": 2.9e-22}, "in_HSE06": {"coupling_eV_per_u½Å": 0.021, "coupling_taken_at": "C_O–Ti_Hf(+2)", "Sommerfeld_factor_at_300_K": 31.0, "coefficient_at_300_K_cm³_per_s": 7.9e-17, "cross_section_cm²": {"150 K": "under 1e-24", "450 K": 2.9e-22}, "its_activation_energy_near_300_K_eV": 0.19}}, "hole_capture": {"reaction": "C_O–Ti_Hf(+2) + h⁺ → C_O–Ti_Hf(+3)", "centre": "repulsive", "energy_released_eV": {"HSE06": 2.17, "DD-r²SCAN": 2.63, "HISS": 2.7, "r²SCAN": 1.45}, "barrier_on_the_curves_eV": {"r²SCAN": 0.03}, "Marcus's_barrier_eV": {"HSE06": 0.2, "DD-r²SCAN": 0.39, "HISS": 0.31, "r²SCAN": 0.03}, "emitted_light_eV": {"HSE06": 0.99, "DD-r²SCAN": 1.41, "HISS": 1.4, "r²SCAN": 0.35}, "its_width_at_0_K_eV": {"HSE06": 0.56, "DD-r²SCAN": 0.57, "HISS": 0.58}, "absorbed_light_that_frees_the_carrier_eV": {"HSE06": 3.39, "DD-r²SCAN": 3.88, "HISS": 4.17, "r²SCAN": 2.56}, "doubts_on_the_cross_section": "With the coupling at C_O–Ti_Hf(+2) instead, HSE06 gives 5.7e-24 cm². A point charge overstates the repulsion of so heavy or weakly screened a carrier.", "direct_multiphonon_cross_section_at_300_K_cm²": {"HSE06": 4.8e-22, "DD-r²SCAN": 4.8e-24, "HISS": 6.9e-24, "r²SCAN": 3.8e-20}, "its_range_among_the_hybrids_in_decades": 2.0, "in_HSE06": {"coupling_eV_per_u½Å": 0.024, "coupling_taken_at": "C_O–Ti_Hf(+3)", "Sommerfeld_factor_at_300_K": 6.9e-06, "coefficient_at_300_K_cm³_per_s": 3.2e-15, "cross_section_cm²": {"150 K": 4.6e-24, "450 K": 6.9e-21}, "its_activation_energy_near_300_K_eV": 0.17}}, "agreement_between_methods": {"the_level_lies": {"in the gap's lower half": "HSE06, DD-r²SCAN, HISS and r²SCAN"}, "the_lower_barrier_on_the_curves_is": {"the hole's": "HSE06, DD-r²SCAN, HISS and r²SCAN"}, "the_electron's_capture_is": {"inverted": "HSE06, DD-r²SCAN, HISS and r²SCAN"}, "the_hole's_capture_is": {"inverted": "HSE06, DD-r²SCAN, HISS and r²SCAN"}, "range_of_λ_among_the_hybrids_as_percent_of_its_mean": 15}, "atoms_in_HSE06": {"orbital_that_takes_the_carrier": "By Löwdin's projections at x = 0.5 and one k-point, which can make like atoms differ, it has 34% on Ti1 (mostly d), 32% on C1 (mostly p), 9% on O1 (mostly p) and 6% on O2 (mostly p), and 1% on the half of the atoms that is furthest from the defect.", "bonds_and_near_distances_that_change_most_Å_from_+3_to_+2": ["Hf4–O2 2.672 → 2.511", "C1–Ti1 2.114 → 1.955", "O1–Ti1 2.422 → 2.304", "O1–C1 1.361 → 1.468", "Hf3–O2 2.401 → 2.297", "O5–Ti1 1.955 → 2.050"], "columns": "atom | place at x = 0, in Å from the defect's middle | move to x = 1, in Å | moments at x = 0 and 1, in μB | Bader charges likewise", "nearest_atoms": ["C1 | 0.68 0.12 0.40 | -0.05 -0.01 -0.15 | 0.26 0.00 | 0.72 0.18", "O1 | 0.29 0.25 1.70 | -0.03 -0.02 -0.03 | 0.10 0.00 | -1.29 -1.25", "O2 | 0.89 -1.22 0.26 | 0.07 -0.08 0.01 | 0.07 0.00 | -1.27 -1.24", "O3 | -1.43 -2.20 -1.21 | 0.02 0.00 -0.01 | 0.01 0.00 | -1.34 -1.37", "O4 | -2.25 0.34 1.16 | -0.02 0.01 -0.01 | 0.00 0.00 | -1.36 -1.38", "O5 | -1.76 -2.25 1.39 | -0.02 -0.03 0.01 | 0.02 0.00 | -1.36 -1.39", "O6 | -1.71 0.29 -1.39 | -0.04 0.01 -0.02 | 0.01 0.00 | -1.39 -1.39", "Hf1 | 2.31 1.89 -0.20 | -0.04 -0.04 0.02 | 0.03 0.00 | 2.72 2.71", "Hf2 | -0.32 1.47 -2.50 | 0.00 -0.02 0.02 | 0.00 0.00 | 2.76 2.76", "O7 | 2.92 0.39 1.20 | 0.04 0.00 0.01 | 0.02 0.00 | -1.38 -1.39", "O8 | 1.41 2.43 -2.02 | -0.01 -0.01 0.00 | 0.00 0.00 | -1.37 -1.37", "Hf3 | 1.86 -1.17 2.45 | -0.05 0.03 -0.06 | 0.01 0.00 | 2.75 2.77", "O9 | 0.88 -0.08 -3.07 | 0.00 -0.01 0.00 | 0.00 0.00 | -1.36 -1.36", "Hf4 | 2.27 -3.43 -0.34 | -0.03 0.05 0.02 | 0.00 0.00 | 2.77 2.78"]}, "curves_in_HSE06": {"columns": "x | Q in u½Å | the cell's energy in eV above its own minimum, of C_O–Ti_Hf(+3) | of C_O–Ti_Hf(+2). Brackets mark a point that the curve leaves out, as one charge's electrons are changing their state there or before it, and a dash one that wasn't obtained.", "points": ["-1.75 | -4.12 | 2.610 | (6.230)", "-1.28 | -3.03 | 1.401 | 4.512", "-0.83 | -1.97 | 0.596 | 3.004", "-0.40 | -0.94 | 0.137 | 1.782", "0.00 | 0.00 | 0.000 | 0.929", "0.25 | 0.59 | 0.055 | 0.528", "0.50 | 1.18 | 0.222 | 0.237", "0.75 | 1.77 | 0.504 | 0.060", "1.00 | 2.36 | 0.900 | 0.000", "1.38 | 3.27 | 1.733 | 0.144", "1.78 | 4.21 | 2.869 | 0.605", "2.18 | 5.16 | (3.911) | 1.405", "2.60 | 6.15 | – | 2.604"]}, "host_crystal": {"primitive_cell_Å": ["5.1136 0.0000 -0.0068", "0.0000 5.1816 0.0000", "-0.8647 0.0000 5.2237"], "supercell_matrix": [[-1, 2, -1], [1, 2, 1], [2, -1, -1]], "nearest_image_Å": 12.4, "means_over_directions_in_r²SCAN": {"optical_permittivity": 4.55, "static_permittivity": 17.6, "mean_longitudinal_optical_phonon_meV": 83}, "masses_of_one_band_and_valley_in_HSE06": {"electron": {"density_of_states": 1.6, "harmonic_mean": 1.3}, "hole": {"density_of_states": 3.1, "harmonic_mean": 2.7}}}, "notes_on_the_results": {"notes_with_values_in_HSE06_unless_they_name_another_method": ["In C_O–Ti_Hf(+3), C has left its site.", "C_O–Ti_Hf(+3) is never the lowest charge (a negative U), by at least 0.14 eV: +4 and +2 are equal at 2.31 eV from the valence band's edge.", "In C_O–Ti_Hf(+2), C has left its site."]}, "run_times": ["HSE06 relaxation and search for lower electronic states in our DFT code, 3 runs (144 atoms): 33 to 41 s each on one H100.", "HSE06 in our DFT code: both charges' relaxations, the points of both curves, and the searches for lower electronic states (144 atoms): 271 s on one H100.", "HSE06 relaxation of the perfect supercell, and band edges in the primitive cell, in our DFT code (144 atoms): 19 s on one H200.", "HSE06 electron–phonon couplings with the band edges in our DFT code (144 atoms): 171 s on one H100.", "DD-r²SCAN in our DFT code: both charges' relaxations, the points of both curves, and the searches for lower electronic states (144 atoms): 399 s on one H100.", "DD-r²SCAN relaxation of the perfect supercell, and band edges in the primitive cell, in our DFT code (144 atoms): 17 s on one H200.", "HISS in our DFT code: both charges' relaxations, the points of both curves, and the searches for lower electronic states (144 atoms): 352 s on one H100.", "HISS relaxation of the perfect supercell, and band edges in the primitive cell, in our DFT code (144 atoms): 49 s on one H200.", "r²SCAN in our DFT code: both charges' relaxations, the points of both curves, and the searches for lower electronic states (144 atoms): 1,657 s on 32 vCPUs (AMD EPYC 9755).", "r²SCAN relaxation of the perfect supercell, and band edges in the primitive cell, in our DFT code (144 atoms): 20 s on 32 vCPUs (AMD EPYC)."]}